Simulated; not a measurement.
{"property": "hyperfine couplings of a paramagnetic defect, as ESR and ENDOR would see them", "host": "4H-SiC", "formula": "SiC", "defect": "B on a site of C next to vanadium (V, which isn't a vacancy) on a site of Si", "symbol": "B_C–V_Si", "charge": -1, "spin_S": "1/2", "lies_on": "the quasi-cubic site of C and the quasi-cubic site of Si", "method": "Every coupling is calculated by DFT, and not measured, in the plane-wave PAW program VASP 6.6.1 (a patched build), with the tensors as in Szász, Hornos, Marsman and Gali (Phys. Rev. B 88, 075202). Each is under its method's name: the screened hybrid HSE06; DD-PBE0, an unscreened hybrid with a share of 1/ε∞ = 0.151 of exact exchange (with ε∞ from r²SCAN in our DFT code); the meta-GGA r²SCAN; or the GGA PBEsol. With less exact exchange a trapped carrier tends to spread further. The cell has 160 sites, on r²SCAN's lattice from our DFT code, with the Γ point alone, a cutoff of 400 eV and the PAW files B, C, Si_GW and V_pv. The starting structure and the spin came from an earlier search over sites, shapes and spins, in r²SCAN and HSE06 in our DFT code. HSE06 relaxed it at that spin, aiming at forces under 0.05 eV/Å. Each method was then made self-consistent at that one structure and spin, from HSE06's orbitals. To show the one k-point's error, which is probably smaller in the hybrids, PBEsol was also run on a 2×2×2 Monkhorst–Pack mesh. The contact term includes VASP's perturbative term for the core's polarisation at B, C and V, which VASP finds with a GGA's potential in every method. It leaves out the frozen core's polarisation at Si. The calculation is scalar-relativistic, with no spin–orbit coupling, and so has no g shift and no orbital term. It has no vibrations either. Nuclear spins, moments and abundances are from EasySpin's table, after Stone (IAEA INDC(NDS)-0658 and 0650). For V the quadrupole moment is from Stone's later table (INDC(NDS)-0833).", "lab_check": "For transition-metal guests' own nuclei, the method missed its check against 28 measured couplings: HSE06's median error in a coupling's size was 39%, with 8 within 30%. DD-PBE0's was 39%, r²SCAN's 51% and PBEsol's 48%. Even the 16 d³ and d⁵ ions of V to Fe, which have little orbital moment, were all too small in size in HSE06, by 30 to 57%. The 5 d⁷ and d⁸ ions of Co, Ni and Cu, whose orbital term is left out, were all too large, by 15 to 216%. For nuclei other than transition-metal guests' own, the method passed its check against 73 measured couplings of 45 centres: HSE06's median error in a coupling's size was 7%, with 65 within 30%. DD-PBE0's was 7%, r²SCAN's 10% and PBEsol's 19%. HSE06's median error in 16 measured quadrupole couplings' sizes was 8%, and 58 of 71 centres had the point group of their source's model. Signs weren't checked, and many of the measured values were read from abstracts or from others' tables. Another 8 measured centres have no finished calculation.", "known_error": "In tests in HSE06 on a few centres, the largest coupling of the atom with the most spin changed by up to 7% in a cell twice as large (5 centres, in SiC, AlN, Si₃N₄ and HfO₂), by up to 3% with a higher cutoff and finer grids (9 centres), and by under 1% when relaxed further (10). In the first two of those tests, weaker couplings changed by up to 11% and 6%. All of those were at the Γ point. For five more centres in smaller cells of InGaZnO₄, In₂O₃ and ZnO, three of them at a mean-value point, the higher cutoff and finer grids changed none by over 4%. In narrower gaps the spin reaches further, and the errors are larger: for Se⁺ in Si, in PBEsol, 512 sites on a mesh changed the nearest Si's coupling by about 20%, and a weaker one by over a factor of two. Each PAW file was tested on a few small radicals or free ions, against all-electron X2C in PySCF in the same functional, with the coupling's operator by our own code. Each isotope below has VASP's error in a for the worst test with s-like spin, and for the worst with pure p or d spin, whose a comes from polarisation alone, where there was such a test. Those errors are percentages of the all-electron HSE06 value, and a positive one lies on the side away from zero. With p or d spin, much of r²SCAN's and PBEsol's difference from HSE06 in a is this error in the core's treatment, so b and the atoms' spins compare the functionals more fairly. The field gradients weren't tested in that way. Quadrupole couplings of B, Zn, Ga, Ge and In may be somewhat off. Searching 61 defects again, with three times the random moves, found a lower state at 7 of their 183 stable charges (4%).", "definitions": "Couplings are for H = S·A·I, with the state's whole spin S, and include the sign of the isotope's magnetic moment. The isotropic part a is the contact term. The axial part b is half of the dipolar principal value of largest size, so an axial tensor has a + 2b along its axis and a − b across it. At g = 2, 28.0 MHz splits a line by 1 mT. Vzz is the electric field gradient's principal value of largest size, and η is |Vxx − Vyy|/|Vzz|. In the methods other than HSE06, b and Vzz are from the principal values whose axes lie nearest to HSE06's. An atom's spin is the net spin, in electrons, of all the space that is nearer to it than to any other atom, so a vacancy's is shared among its neighbours. The parts by angular momentum are those within its PAW sphere, which misses much of a diffuse orbital and can take in some of a neighbour's. Places are in Å from the defect's middle. They and the axes are in the Cartesian frame of the primitive cell below. A small v is a vacancy.", "notes": ["In HSE06, DD-PBE0, r²SCAN and PBEsol the spin has clearly less symmetry than the point group given, so the values there are means over unlike nuclei or directions.", "In PBEsol on the mesh a level is partly filled, or a filled one lies above an empty one, so there the state isn't a gapped ground state at this spin.", "In PBEsol the largest coupling of the atom with the most spin differs between the one k-point and the mesh by 26% of the larger, so the other methods' values may be rough too.", "Spin lies in the d shell of V. Except in high-spin d⁵ and octahedral d³, the missing orbital term can change its couplings by up to a factor of three, or even their sign."], "structure_in_HSE06": {"in_words": "One B lies on a 4-fold site of C, with 3 Si at 1.92 to 1.93 Å and 1 V at 2.00 Å. One V lies on a 4-fold site of Si, with 3 C at 1.97 to 1.98 Å and 1 B at 2.00 Å. Those two atoms are 2.00 Å apart.", "atoms_as_element_x_y_z_spin": ["B 0.00 -0.01 1.00 -0.04", "V 0.00 0.01 -1.00 1.01", "Si -1.57 -0.90 1.64 0.01", "Si 1.57 -0.90 1.64 0.01", "Si 0.00 1.81 1.63 -0.01", "C 0.00 -1.90 -1.51 -0.01", "C -1.64 0.97 -1.53 -0.01", "C 1.65 0.97 -1.54 -0.01"]}, "spin_on_all_atoms_by_element": {"HSE06": {"B": -0.04, "C": -0.03, "Si": 0.06, "V": 1.01}, "DD-PBE0": {"B": -0.03, "C": -0.01, "Si": 0.07, "V": 0.96}, "r²SCAN": {"B": -0.03, "C": -0.01, "Si": 0.09, "V": 0.95}, "PBEsol": {"B": -0.02, "C": 0.04, "Si": 0.13, "V": 0.85}, "PBEsol on the mesh": {"B": -0.02, "C": 0.03, "Si": 0.11, "V": 0.88}}, "isotopes": {"⁵¹V": {"I": "7/2", "γ/2π_MHz/T": 11.213, "Q_barn": -0.052, "natural_abundance_percent": 99.75, "tests_on_radicals": {"with pure d spin": {"all_electron_a_in_HSE06_MHz": -278, "VASP's_error_percent": {"HSE06": 1, "PBEsol": 5}}}}, "¹¹B": {"I": "3/2", "γ/2π_MHz/T": 13.663, "Q_barn": 0.04059, "natural_abundance_percent": 80.1, "tests_on_radicals": {"with s-like spin": {"all_electron_a_in_HSE06_MHz": 375, "VASP's_error_percent": {"HSE06": 1, "r²SCAN": 2, "PBEsol": 4}}, "with pure p spin": {"all_electron_a_in_HSE06_MHz": -22.0, "VASP's_error_percent": {"HSE06": 99, "r²SCAN": -81, "PBEsol": 5}}, "VASP's_error_in_b_in_HSE06_percent": 2}}, "²⁹Si": {"I": "1/2", "γ/2π_MHz/T": -8.465, "natural_abundance_percent": 4.6832, "tests_on_radicals": {"with s-like spin": {"all_electron_a_in_HSE06_MHz": -416, "VASP's_error_percent": {"HSE06": 1, "r²SCAN": -5, "PBEsol": 2}}, "with pure p spin": {"all_electron_a_in_HSE06_MHz": -145, "VASP's_error_percent": {"HSE06": 3, "r²SCAN": -15, "PBEsol": 8}}, "VASP's_error_in_b_in_HSE06_percent": -1}}, "¹³C": {"I": "1/2", "γ/2π_MHz/T": 10.708, "natural_abundance_percent": 1.07, "tests_on_radicals": {"with s-like spin": {"all_electron_a_in_HSE06_MHz": 288, "VASP's_error_percent": {"HSE06": 1, "r²SCAN": 9, "PBEsol": 5}}, "with pure p spin": {"all_electron_a_in_HSE06_MHz": 83.2, "VASP's_error_percent": {"HSE06": 5, "PBEsol": 19}}, "VASP's_error_in_b_in_HSE06_percent": 3}}}, "about_the_shells": "No symmetry was imposed on the runs. The approximate point group has those of the crystal's operations that keep the nearby atoms within 0.07 Å (0.2 Å in a flexible network, if its bonds match), and the main spins and their couplings within 15%, in HSE06 or on a mesh if one was run. Spins and tensors are averaged over it, since the supercell and its k-point often have less symmetry than the defect. Where they split like nuclei by more than that, the group found is too low. A shell is the nuclei of one element that lie about as far from the defect's middle and whose principal values match within about 5% of the largest, by symmetry or by chance. Its values are their mean, and its place, neighbours and axis are those of one of them. Only the defect's own atoms, those with the most spin and the most strongly coupled are given, and none that lies nearly as close to the defect's image in the next cell. The values are for one frozen structure, whose spin can be gathered on fewer atoms than ESR finds. A real centre that hops or tunnels between like distortions shows their average, and one on another of the host's sites may differ.", "approximate_point_group": "Cs", "shells": [{"nucleus": "⁵¹V", "count": 1, "role": "the defect's own and the one with the most spin in HSE06", "place_Å": "0.00 0.01 -1.00", "neighbours": "3 C at 1.97 to 1.98 Å and 1 B at 2.00 Å", "spin_on_each_atom": {"HSE06": 1.013, "DD-PBE0": 0.964, "r²SCAN": 0.952, "PBEsol": 0.85, "PBEsol on the mesh": 0.875}, "spin_in_its_sphere_in_HSE06": {"s": 0.009, "p": -0.001, "d": 0.986}, "isotropic_a_MHz": {"HSE06": -57.3, "DD-PBE0": -54.1, "PBEsol": -48.2, "PBEsol on the mesh": -46.6}, "core's_part_of_a_in_HSE06_MHz": -249, "axial_b_MHz": {"HSE06": -86.0, "DD-PBE0": -83.0, "r²SCAN": -74.5, "PBEsol": -61.9}, "principal_values_in_HSE06_MHz": [-229, 28.7, 28.6], "axis_of_b_in_HSE06": "0.00 0.84 -0.54", "quadrupole_coupling_eQVzz/h_MHz": {"HSE06": -8.34, "DD-PBE0": -7.93, "r²SCAN": -7.4, "PBEsol": -5.82, "PBEsol on the mesh": -4.14}, "η_in_HSE06": 0.37}, {"nucleus": "¹¹B", "count": 1, "role": "the defect's own", "place_Å": "0.00 -0.01 1.00", "from_the_nearest_atom_with_the_most_spin_Å": 2.0, "neighbours": "3 Si at 1.92 to 1.93 Å and 1 V at 2.00 Å", "spin_on_each_atom": {"HSE06": -0.039, "DD-PBE0": -0.028, "r²SCAN": -0.028, "PBEsol": -0.017, "PBEsol on the mesh": -0.018}, "spin_in_its_sphere_in_HSE06": {"s": -0.006, "p": -0.03}, "isotropic_a_MHz": {"HSE06": -24.8, "DD-PBE0": -20.2, "r²SCAN": -21.6, "PBEsol": -15.1, "PBEsol on the mesh": -15.9}, "core's_part_of_a_in_HSE06_MHz": 4.47, "axial_b_MHz": {"HSE06": 1.19, "DD-PBE0": 1.57, "r²SCAN": 1.71, "PBEsol": 1.84, "PBEsol on the mesh": 1.84}, "principal_values_in_HSE06_MHz": [-26.9, -25.0, -22.4], "quadrupole_coupling_eQVzz/h_MHz": {"HSE06": 0.15, "DD-PBE0": 0.16, "r²SCAN": 0.17, "PBEsol": 0.18, "PBEsol on the mesh": 0.17}}, {"nucleus": "²⁹Si", "count": 2, "place_Å": "-1.57 -0.90 1.64", "from_the_nearest_atom_with_the_most_spin_Å": 3.21, "neighbours": "3 C at 1.90 to 1.92 Å and 1 B at 1.92 Å", "spin_on_each_atom": {"HSE06": 0.007, "DD-PBE0": 0.008, "r²SCAN": 0.009, "PBEsol": 0.008, "PBEsol on the mesh": 0.006}, "spin_in_its_sphere_in_HSE06": {"s": 0.004, "p": 0.004, "d": -0.001}, "isotropic_a_MHz": {"HSE06": -33.1, "DD-PBE0": -35.1, "r²SCAN": -39.5, "PBEsol": -37.4, "PBEsol on the mesh": -31.9}, "axial_b_MHz": {"HSE06": -1.63, "DD-PBE0": -1.61, "r²SCAN": -1.65, "PBEsol": -1.34, "PBEsol on the mesh": -1.09}, "principal_values_in_HSE06_MHz": [-36.4, -31.6, -31.3], "axis_of_b_in_HSE06": "0.72 0.54 -0.43"}, {"nucleus": "²⁹Si", "count": 2, "place_Å": "-1.55 -2.68 -0.85", "from_the_nearest_atom_with_the_most_spin_Å": 3.11, "neighbours": "4 C at 1.86 to 1.89 Å", "spin_on_each_atom": {"HSE06": 0.008, "DD-PBE0": 0.009, "r²SCAN": 0.011, "PBEsol": 0.012, "PBEsol on the mesh": 0.01}, "spin_in_its_sphere_in_HSE06": {"s": 0.004, "p": 0.004}, "isotropic_a_MHz": {"HSE06": -30.8, "DD-PBE0": -35.0, "r²SCAN": -39.9, "PBEsol": -47.5, "PBEsol on the mesh": -36.4}, "axial_b_MHz": {"HSE06": -1.53, "DD-PBE0": -1.57, "r²SCAN": -1.64, "PBEsol": -1.56, "PBEsol on the mesh": -1.47}, "principal_values_in_HSE06_MHz": [-33.8, -29.4, -29.1], "axis_of_b_in_HSE06": "0.76 0.53 -0.38"}, {"nucleus": "²⁹Si", "count": 2, "place_Å": "-1.55 2.69 -0.86", "from_the_nearest_atom_with_the_most_spin_Å": 3.1, "neighbours": "4 C at 1.85 to 1.89 Å", "spin_on_each_atom": {"HSE06": 0.008, "DD-PBE0": 0.009, "r²SCAN": 0.01, "PBEsol": 0.012, "PBEsol on the mesh": 0.01}, "spin_in_its_sphere_in_HSE06": {"s": 0.003, "p": 0.004}, "isotropic_a_MHz": {"HSE06": -26.9, "DD-PBE0": -30.2, "r²SCAN": -34.5, "PBEsol": -40.4, "PBEsol on the mesh": -33.0}, "axial_b_MHz": {"HSE06": -1.61, "DD-PBE0": -1.67, "r²SCAN": -1.75, "PBEsol": -1.68, "PBEsol on the mesh": -1.53}, "principal_values_in_HSE06_MHz": [-30.1, -25.5, -25.0], "axis_of_b_in_HSE06": "0.03 0.98 0.20"}, {"nucleus": "²⁹Si", "count": 2, "place_Å": "-1.56 0.91 -3.39", "from_the_nearest_atom_with_the_most_spin_Å": 3.0, "neighbours": "4 C at 1.86 to 1.90 Å", "spin_on_each_atom": {"HSE06": 0.007, "DD-PBE0": 0.008, "r²SCAN": 0.008, "PBEsol": 0.01, "PBEsol on the mesh": 0.009}, "spin_in_its_sphere_in_HSE06": {"s": 0.003, "p": 0.003}, "isotropic_a_MHz": {"HSE06": -27.5, "DD-PBE0": -30.3, "r²SCAN": -33.2, "PBEsol": -36.2, "PBEsol on the mesh": -29.5}, "axial_b_MHz": {"HSE06": -1.19, "DD-PBE0": -1.14, "r²SCAN": -1.12, "PBEsol": -0.83, "PBEsol on the mesh": -0.82}, "principal_values_in_HSE06_MHz": [-29.9, -26.7, -26.0], "axis_of_b_in_HSE06": "0.09 -0.01 1.00"}, {"nucleus": "¹³C", "count": 1, "place_Å": "0.00 -1.90 -1.51", "from_the_nearest_atom_with_the_most_spin_Å": 1.97, "neighbours": "3 Si at 1.85 to 1.87 Å and 1 V at 1.97 Å", "spin_on_each_atom": {"HSE06": -0.012, "DD-PBE0": -0.006, "r²SCAN": -0.007, "PBEsol": 0.003, "PBEsol on the mesh": 0.002}, "spin_in_its_sphere_in_HSE06": {"s": -0.003, "p": -0.018}, "isotropic_a_MHz": {"HSE06": -19.3, "DD-PBE0": -17.0, "r²SCAN": -17.3, "PBEsol": -14.1, "PBEsol on the mesh": -14.3}, "core's_part_of_a_in_HSE06_MHz": 3.34, "axial_b_MHz": {"HSE06": -0.89, "DD-PBE0": -0.85, "r²SCAN": -1.06, "PBEsol": -0.74, "PBEsol on the mesh": -0.56}, "principal_values_in_HSE06_MHz": [-21.1, -18.7, -18.1], "axis_of_b_in_HSE06": "0.00 0.35 0.94"}, {"nucleus": "¹³C", "count": 2, "place_Å": "-1.64 0.97 -1.53", "from_the_nearest_atom_with_the_most_spin_Å": 1.97, "neighbours": "3 Si at 1.85 to 1.86 Å and 1 V at 1.97 Å", "spin_on_each_atom": {"HSE06": -0.008, "DD-PBE0": -0.003, "r²SCAN": -0.003, "PBEsol": 0.005, "PBEsol on the mesh": 0.004}, "spin_in_its_sphere_in_HSE06": {"s": -0.003, "p": -0.015}, "isotropic_a_MHz": {"HSE06": -17.2, "DD-PBE0": -15.2, "r²SCAN": -13.7, "PBEsol": -12.6, "PBEsol on the mesh": -13.4}, "core's_part_of_a_in_HSE06_MHz": 2.83, "axial_b_MHz": {"HSE06": 0.76, "DD-PBE0": 0.7, "r²SCAN": 0.69, "PBEsol": 0.65, "PBEsol on the mesh": 0.4}, "principal_values_in_HSE06_MHz": [-18.7, -17.2, -15.6]}], "agreement_between_methods": {"about": "Each is against HSE06. The overlap is 1 − Σ|s − s′|/Σ(|s| + |s′|) over all atoms, and is 1 where their spins are the same. The counts and the mean are over the shells above that have a principal value of 5 MHz or more in HSE06, and the mean is of the changes' sizes, in the principal value whose axis lies nearest to that of HSE06's largest.", "DD-PBE0": {"overlap_of_the_atoms'_spins": 0.96, "shells_with_the_same_sign_of_a": "8 of 8", "same_strongest_shell": true, "mean_change_in_the_largest_principal_value_percent": 10}, "r²SCAN": {"overlap_of_the_atoms'_spins": 0.94, "shells_with_the_same_sign_of_a": "8 of 8", "same_strongest_shell": true, "mean_change_in_the_largest_principal_value_percent": 20}, "PBEsol": {"overlap_of_the_atoms'_spins": 0.85, "shells_with_the_same_sign_of_a": "8 of 8", "same_strongest_shell": true, "mean_change_in_the_largest_principal_value_percent": 30}}, "host_crystal": {"space_group": "P6_3mc", "primitive_cell_Å": ["3.0779 0.0000 0.0000", "-1.5390 2.6655 0.0000", "0.0000 0.0000 10.0772"], "supercell_matrix": [[0, 4, 0], [2, -1, -1], [-5, -2, 0]], "nearest_image_Å": 12.3}, "run_times": ["a rough start in PBEsol or PBEsol+U, an HSE06 relaxation, and the couplings in HSE06 and then in the three other methods, and in PBEsol on a mesh, in VASP (160 atoms): 7,218 s on 16 vCPUs (Intel Xeon)."]}